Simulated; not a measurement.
{"material": "amorphous Si₀.₈B₀.₂O₁.₉ on GaN", "family": "amorphous insulators on GaN and silicon carbide", "design": {"channel": "GaN", "host": "Si", "guest": "B", "share": 0.2, "nitrogen": 0}, "what": "one cell of amorphous Si₀.₈B₀.₂O₁.₉", "formula": "B8O76Si32", "method": "Quenched from the melt with the learned potential PET-MAD, which also gave the vibrations, and relaxed with its cell in r²SCAN (our DFT code). The gap with vibrations is from one snapshot, so its difference from the gap at rest is noisy. A gap is at Γ. It passes over one filled level for every 20 anions, and up to as many empty ones that are spread over fewer than ten atoms. The optical permittivity is from r²SCAN in VASP.", "check_against_measurements": {"summary": "Barriers for holes were compared with 18 photoemission values from three groups, mostly of simple oxides on GaN. A change of insulator within one group's values was 0.63 eV off, against 1.03 eV for predicting no change, but among the metal oxides alone it was hardly better than predicting no change. Barriers for electrons failed the same check (1.6 eV off, no better than no change), and oxynitrides, the interface's own dipole and the other properties are unchecked.", "properties": {"barrier for holes": {"bar": "missed, with an error in a change of 0.63 eV, where 0.5 was allowed and predicting no change gives 1.03", "least_change_taken_as_resolved": "0.65 eV"}}, "failed": {"barrier for electrons": "an error in a change of 1.63 eV, against a bar of 0.50 and 1.60 for predicting no change"}}, "known_limit": "Against 12 measured cases on GaN and SiC, ten of this method's conduction edges were within about 0.8 eV, as often high as low. MgO's was about 3 eV too low, and that of an oxide of Al and Ti 1.5 eV too high. So a change in the barrier for electrons between insulators was no better than predicting none.", "caveats": ["By our own rule, a cell is partly crystallised if its cations' strongest Bragg peak is over half a perfect crystal's. Glassy ones have 0.15 to 0.4 of it, and some lie between.", "The hybrid's gaps of these glasses can miss those of real films by about 2 eV either way. Silica's is 9.9 eV against a measured 8.9 (Afanas'ev and Stesmans, 2000), and MgO's barriers on GaN are 2.3 eV for holes and 0.1 for electrons, against a measured 1.2 and 2.8 (Supardan and colleagues, 2019)."], "quench_ps": 13.8, "partly_crystallised": false, "density_g_cm3": 2.164, "optical_permittivity_zz": 2.126, "gap_ev": {"r2scan": 6.415, "hse06": 7.517, "dielectric_dependent_pbe0": 10.596, "dielectric_dependent_pbe0_with_vibrations": 10.126}, "cations": {"B": {"anions_around": 3.0, "median_bond_angstrom": 1.371}, "Si": {"anions_around": 4.0, "median_bond_angstrom": 1.622}}, "largest_force_left_ev_angstrom": 0.056, "structure_from_learned_potential": {"lattice_angstrom": [[11.893, 0.0, 0.0], [0.0, 11.893, 0.0], [0.0, 0.0, 11.893]], "sites_fractional": [["O", 0.7297, 0.2134, 0.7418], ["Si", 0.8065, 0.2622, 0.4469], ["O", 0.9534, 0.0801, 0.2723], ["Si", 0.0567, 0.2821, 0.7863], ["Si", 0.1587, 0.7031, 0.2332], ["O", 0.0408, 0.479, 0.3661], ["O", 0.4392, 0.444, 0.6815], ["Si", 0.5486, 0.5875, 0.3453], ["B", 0.1283, 0.941, 0.5505], ["O", 0.5507, 0.3428, 0.8503], ["O", 0.6805, 0.6341, 0.7436], ["O", 0.5734, 0.8258, 0.7212], ["O", 0.331, 0.5357, 0.5462], ["O", 0.4215, 0.5607, 0.029], ["Si", 0.6547, 0.3766, 0.9335], ["O", 0.9825, 0.9, 0.7872], ["O", 0.8764, 0.9501, 0.0258], ["Si", 0.8266, 0.9058, 0.147], ["O", 0.0897, 0.0109, 0.151], ["O", 0.4125, 0.9664, 0.6716], ["O", 0.4736, 0.6402, 0.6404], ["Si", 0.6513, 0.1703, 0.6409], ["O", 0.1489, 0.8505, 0.481], ["Si", 0.1302, 0.4928, 0.1021], ["O", 0.9386, 0.2491, 0.4803], ["O", 0.3232, 0.1645, 0.0067], ["Si", 0.785, 0.5293, 0.4251], ["B", 0.415, 0.5421, 0.6265], ["O", 0.2968, 0.3307, 0.8796], ["Si", 0.36, 0.4486, 0.445], ["O", 0.0014, 0.4984, 0.1482], ["B", 0.6896, 0.5218, 0.7681], ["Si", 0.2928, 0.3719, 0.2296], ["O", 0.8316, 0.968, 0.648], ["O", 0.3546, 0.3164, 0.4812], ["Si", 0.8181, 0.2152, 0.843], ["O", 0.2794, 0.2492, 0.2838], ["O", 0.4856, 0.4836, 0.4072], ["O", 0.17, 0.8051, 0.1447], ["O", 0.6565, 0.4451, 0.6875], ["Si", 0.292, 0.9895, 0.7272], ["O", 0.7528, 0.9924, 0.2226], ["Si", 0.8251, 0.0618, 0.3185], ["O", 0.1428, 0.4903, 0.9689], ["Si", 0.0621, 0.2707, 0.5343], ["O", 0.2997, 0.1108, 0.7912], ["Si", 0.8292, 0.8348, 0.9634], ["Si", 0.0003, 0.766, 0.8139], ["O", 0.2322, 0.7278, 0.3446], ["O", 0.0538, 0.6052, 0.5233], ["O", 0.9426, 0.8893, 0.2196], ["O", 0.3448, 0.8294, 0.4727], ["Si", 0.4968, 0.4828, 0.113], ["Si", 0.3781, 0.0235, 0.2945], ["O", 0.3617, 0.1011, 0.4072], ["O", 0.1201, 0.4038, 0.7774], ["O", 0.0873, 0.4061, 0.5407], ["O", 0.7171, 0.4853, 0.874], ["O", 0.7818, 0.1896, 0.3333], ["Si", 0.8608, 0.9652, 0.7807], ["O", 0.2618, 0.8928, 0.8178], ["O", 0.5516, 0.8776, 0.5138], ["O", 0.0296, 0.6798, 0.2692], ["O", 0.8481, 0.5582, 0.307], ["O", 0.1892, 0.3789, 0.1443], ["O", 0.7646, 0.7976, 0.0829], ["O", 0.2584, 0.9588, 0.2773], ["O", 0.13, 0.7442, 0.8458], ["O", 0.285, 0.9779, 0.0584], ["Si", 0.557, 0.6929, 0.7375], ["Si", 0.9773, 0.5544, 0.2708], ["Si", 0.5455, 0.368, 0.716], ["O", 0.3043, 0.5439, 0.8361], ["O", 0.5508, 0.56, 0.2119], ["O", 0.9205, 0.741, 0.9235], ["O", 0.8646, 0.0866, 0.8426], ["O", 0.3074, 0.7383, 0.9348], ["O", 0.6671, 0.5908, 0.409], ["B", 0.2325, 0.7933, 0.8661], ["Si", 0.2008, 0.9347, 0.1556], ["Si", 0.5378, 0.9289, 0.6393], ["Si", 0.9434, 0.6705, 0.5734], ["O", 0.2811, 0.4613, 0.3345], ["O", 0.9618, 0.6879, 0.7083], ["O", 0.9269, 0.2953, 0.8253], ["O", 0.5995, 0.4168, 0.0509], ["O", 0.1626, 0.2049, 0.4684], ["O", 0.497, 0.7117, 0.3634], ["O", 0.9112, 0.7943, 0.5238], ["O", 0.8279, 0.9861, 0.432], ["O", 0.4033, 0.0893, 0.1758], ["O", 0.8435, 0.5831, 0.5368], ["O", 0.7718, 0.8834, 0.8488], ["Si", 0.8988, 0.9307, 0.5341], ["B", 0.0615, 0.4983, 0.4776], ["B", 0.998, 0.9927, 0.215], ["Si", 0.3812, 0.6255, 0.9164], ["O", 0.6146, 0.0405, 0.6518], ["O", 0.201, 0.9864, 0.6262], ["O", 0.7451, 0.2727, 0.946], ["O", 0.7224, 0.1983, 0.5309], ["O", 0.1238, 0.204, 0.8782], ["O", 0.4123, 0.3909, 0.1681], ["O", 0.7757, 0.3938, 0.4363], ["Si", 0.2612, 0.1984, 0.8893], ["B", 0.3397, 0.0784, 0.0792], ["O", 0.1998, 0.5956, 0.1601], ["O", 0.061, 0.2257, 0.6627], ["B", 0.2416, 0.8027, 0.4322], ["Si", 0.2178, 0.4423, 0.8647], ["Si", 0.2879, 0.2164, 0.4154], ["Si", 0.4689, 0.8329, 0.416], ["O", 0.4723, 0.929, 0.3182], ["O", 0.5416, 0.252, 0.6459], ["O", 0.023, 0.9864, 0.5421], ["O", 0.496, 0.6622, 0.8546]]}, "structure_after_r2scan": {"lattice_angstrom": [[12.134, -0.117, -0.131], [-0.117, 11.598, -0.279], [-0.131, -0.279, 12.014]], "sites_fractional": [["O", 0.7423, 0.2402, 0.7299], ["Si", 0.8057, 0.2521, 0.4446], ["O", 0.9506, 0.0748, 0.2705], ["Si", 0.0579, 0.2766, 0.786], ["Si", 0.1556, 0.6962, 0.2372], ["O", 0.0417, 0.4624, 0.3626], ["O", 0.4372, 0.4494, 0.6776], ["Si", 0.5501, 0.5855, 0.3472], ["B", 0.1311, 0.9416, 0.553], ["O", 0.5497, 0.3452, 0.84], ["O", 0.6721, 0.6567, 0.7654], ["O", 0.5611, 0.8454, 0.7385], ["O", 0.3344, 0.5475, 0.5447], ["O", 0.4174, 0.5641, 0.0331], ["Si", 0.6477, 0.3831, 0.9309], ["O", 0.9835, 0.9121, 0.7869], ["O", 0.8755, 0.9505, 0.0215], ["Si", 0.8317, 0.8939, 0.1362], ["O", 0.0955, 0.0108, 0.1635], ["O", 0.4142, 0.9862, 0.6637], ["O", 0.4726, 0.6515, 0.6513], ["Si", 0.6588, 0.1801, 0.6378], ["O", 0.1552, 0.8548, 0.4762], ["Si", 0.1256, 0.4811, 0.1011], ["O", 0.9355, 0.2391, 0.478], ["O", 0.3129, 0.1611, 0.0167], ["Si", 0.7862, 0.5223, 0.421], ["B", 0.4149, 0.5508, 0.628], ["O", 0.2947, 0.3326, 0.8958], ["Si", 0.3589, 0.4557, 0.4425], ["O", 0.0003, 0.4835, 0.147], ["B", 0.6804, 0.5409, 0.7814], ["Si", 0.288, 0.3679, 0.2262], ["O", 0.8356, 0.965, 0.6414], ["O", 0.3435, 0.3242, 0.4814], ["Si", 0.8184, 0.2274, 0.8392], ["O", 0.2695, 0.2468, 0.2842], ["O", 0.4846, 0.4845, 0.4093], ["O", 0.1595, 0.7963, 0.1489], ["O", 0.6503, 0.4655, 0.6936], ["Si", 0.2996, 0.9913, 0.7277], ["O", 0.7564, 0.9721, 0.2184], ["Si", 0.8264, 0.0498, 0.3145], ["O", 0.1379, 0.4868, 0.9697], ["Si", 0.0575, 0.2625, 0.5341], ["O", 0.3033, 0.1131, 0.7996], ["Si", 0.836, 0.8302, 0.95], ["Si", 0.009, 0.7762, 0.8069], ["O", 0.2351, 0.7243, 0.3443], ["O", 0.0541, 0.602, 0.5156], ["O", 0.9472, 0.8793, 0.2063], ["O", 0.3488, 0.833, 0.4733], ["Si", 0.4877, 0.4797, 0.112], ["Si", 0.3797, 0.0225, 0.2976], ["O", 0.3574, 0.1057, 0.4079], ["O", 0.1276, 0.3972, 0.7754], ["O", 0.0825, 0.4016, 0.5412], ["O", 0.7048, 0.5009, 0.8843], ["O", 0.7788, 0.1779, 0.329], ["Si", 0.8599, 0.9665, 0.7743], ["O", 0.2914, 0.8869, 0.8122], ["O", 0.5534, 0.8826, 0.5251], ["O", 0.0312, 0.6689, 0.2758], ["O", 0.8523, 0.543, 0.3068], ["O", 0.1859, 0.3669, 0.1389], ["O", 0.7747, 0.7829, 0.0627], ["O", 0.2658, 0.9481, 0.2775], ["O", 0.1367, 0.7625, 0.8388], ["O", 0.2767, 0.9697, 0.0617], ["Si", 0.5493, 0.7093, 0.7538], ["Si", 0.9785, 0.5396, 0.2713], ["Si", 0.5452, 0.3783, 0.7099], ["O", 0.3016, 0.5451, 0.8416], ["O", 0.5446, 0.5566, 0.2144], ["O", 0.9326, 0.7432, 0.9116], ["O", 0.8487, 0.0917, 0.8372], ["O", 0.3012, 0.7429, 0.9451], ["O", 0.6719, 0.5843, 0.4012], ["B", 0.2421, 0.7994, 0.8657], ["Si", 0.1992, 0.9275, 0.1599], ["Si", 0.5374, 0.9417, 0.6483], ["Si", 0.9484, 0.6688, 0.5666], ["O", 0.2833, 0.4651, 0.3304], ["O", 0.972, 0.6941, 0.6991], ["O", 0.9346, 0.2977, 0.8318], ["O", 0.5862, 0.4134, 0.0465], ["O", 0.1579, 0.1985, 0.4682], ["O", 0.5046, 0.7137, 0.3709], ["O", 0.9175, 0.7907, 0.5145], ["O", 0.8356, 0.9791, 0.4271], ["O", 0.3998, 0.0853, 0.1795], ["O", 0.8463, 0.5797, 0.5331], ["O", 0.7787, 0.8762, 0.8373], ["Si", 0.9045, 0.9293, 0.5302], ["B", 0.0603, 0.4896, 0.4738], ["B", 0.0003, 0.9875, 0.2142], ["Si", 0.3775, 0.6314, 0.9248], ["O", 0.6213, 0.0513, 0.6674], ["O", 0.1998, 0.9833, 0.6369], ["O", 0.7428, 0.2845, 0.9389], ["O", 0.725, 0.1852, 0.5252], ["O", 0.1238, 0.1987, 0.8757], ["O", 0.4031, 0.386, 0.1625], ["O", 0.7734, 0.3851, 0.4364], ["Si", 0.258, 0.1972, 0.8987], ["B", 0.3323, 0.0735, 0.085], ["O", 0.1962, 0.586, 0.1636], ["O", 0.0528, 0.219, 0.6605], ["B", 0.2464, 0.8048, 0.4312], ["Si", 0.2173, 0.4418, 0.8699], ["Si", 0.2789, 0.2178, 0.4146], ["Si", 0.472, 0.8378, 0.4233], ["O", 0.4758, 0.9341, 0.3283], ["O", 0.5521, 0.2623, 0.6317], ["O", 0.0274, 0.9863, 0.5442], ["O", 0.4877, 0.6748, 0.8655]]}, "run_times": ["r²SCAN and HSE06 on the channel's crystal in our DFT code (4 atoms): 11 s on 16 vCPUs (Intel Xeon).", "melt, quench and vibrations of the glass with PET-MAD, 6 runs (116 atoms): 1,017 to 2,958 s each on 4 vCPUs (AMD EPYC, Intel Xeon).", "r²SCAN relaxation of the glass in our DFT code, 6 runs (116 atoms): 87 to 425 s each on 16 vCPUs (AMD EPYC, Intel Xeon).", "levels of the glass in our DFT code, once with HSE06 and twice with dielectric-dependent PBE0, 6 runs (116 atoms): 215 to 599 s each on 16 vCPUs (AMD EPYC, Intel Xeon).", "melt and quench of the insulator on the channel with PET-MAD, 10 runs (293 atoms): 1,166 to 1,856 s each on 16 vCPUs (AMD EPYC).", "r²SCAN relaxation of the stack in our DFT code, 10 runs (383 atoms): 202 to 1,067 s each on 16 vCPUs (AMD EPYC, Intel Xeon)."]}